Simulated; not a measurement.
{"formula": "Y2Cu2B2CN", "space_group": "P4mm", "property": "plasma frequency and Fermi velocity", "method": {"name": "r²SCAN", "program": "The DFT code and BoltzTraP2 26.3.1", "known_error": "In our tests on 28 metals, its plasma frequencies missed the measured ones by 13% in the median and were mostly too high, most of all in the magnets Fe and FeSn, at 1.7 and 2.6 times the measured."}, "notes": ["BoltzTraP2 interpolated the bands from 476 irreducible k-points. The sums over the Fermi surface are at 300 K, without spin–orbit coupling. The plasma frequency is Drude's, unscreened. All electrons are taken to have one mean free path λ, which isn't calculated. Correlations that make electrons heavier are left out."], "values": {"plasma_frequency_eV": 3.76, "rms_fermi_velocity_1e5_m_per_s": 5.52, "resistivity_times_mean_free_path_1e-16_ohm_m2": 20.6, "lowest_plasma_frequency_eV": 2.75, "highest_plasma_frequency_eV": 4.17, "resistivity_times_mean_free_path_along_best_axis_1e-16_ohm_m2": 17.2, "resistivity_times_mean_free_path_along_worst_axis_1e-16_ohm_m2": 34.1}, "structure": {"cell": {"a": 3.531, "c": 7.831}, "sites": [["Y", "1a", 0, 0, 0], ["Y", "1b", 0.5, 0.5, 0.3196], ["Cu", "2c", 0.5, 0, 0.669], ["B", "1a", 0, 0, 0.4932], ["B", "1b", 0.5, 0.5, 0.8399], ["C", "1a", 0, 0, 0.3068], ["N", "1b", 0.5, 0.5, 0.0216]], "relaxed_in": "r²SCAN", "starting_structure": "a calculated one from the Open Quantum Materials Database"}, "ground_state": {"method": "r²SCAN", "program": "dft", "energy_above_hull_meV_per_atom": 65, "magnetic_order": "none"}, "notes_on_the_results": {"notes": ["The plasma frequency is 4.17 eV in the ab plane and 2.75 along c, with a root mean square of 3.76. On their own k-mesh, these sums have 0.22 states per eV and atom at the Fermi level.", "The resistivity times λ is 17.2 × 10⁻¹⁶ Ω m² in the ab plane and 34.1 along c, with a harmonic mean of 20.6."]}, "run_times": {"this_property": ["r²SCAN single point with band energies, 2 runs (8 atoms, 432 k-points): 12 s (bands at 84 k-points) and 17 s (bands at 196 k-points) on 4 vCPUs (AMD EPYC).", "r²SCAN single point with band energies, 3 runs (8 atoms, 432 k-points): from 8 s to 21 s (both of those: bands at 320 k-points) on 16 vCPUs, summing to 41 s.", "BoltzTraP2, band interpolation and Boltzmann transport, 3 runs (8 atoms, 4 bands): from 4 s (84 irreducible k-points) to 6 s (476 irreducible k-points) on 4 vCPUs (AMD EPYC), summing to 14 s.", "Together these used 14 vCPU-minutes."]}}